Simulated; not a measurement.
{"formula": "Al3Te4", "space_group": "R-3m", "property": "relaxed structure and formation energy", "method": {"name": "r²SCAN+rVV10", "program": "dft", "known_error": "On layered crystals in our tests, it missed measured formation enthalpies by 0.08 eV per atom and volumes by 1.9% on average. Its competing phases and elements may have used any of our builds. Put on one zero, their energies agreed within 0.13 meV per atom in nine of ten, but about one magnetic run in fifty ended in another state."}, "notes": ["A learned potential took the relaxation's first steps, and DFT finished it. No distortion of lower symmetry was looked for, except any that an order of spins or orbitals brings, so the crystal may be unstable against one.", "The values with spin–orbit coupling rest on a further run, with no atom moved. All the others leave it out.", "The hull is built from a list of measured and predicted phases of these elements, in the same method. Most of those were relaxed by a learned potential and then loosely by DFT, which in a few left the potential's cell as it was.", "The states at the Fermi level are averaged over about 0.1 eV.", "A label such as Al1 counts that element's sites, in the structure's order.", "The formation energy is relative to fcc Al and trigonal Te.", "Our list of phases has no other structure of this formula, so none was compared."], "structure": {"cell": {"a": 4.032, "c": 40.162}, "sites": [["Al", "3a", 0, 0, 0], ["Al", "6c", 0, 0, 0.4233], ["Te", "6c", 0, 0, 0.1232], ["Te", "6c", 0, 0, 0.2929]], "relaxed_in": "r²SCAN+rVV10", "before_relaxation": {"source": "a calculated one from the Alexandria database", "space_group": "R-3m", "cell": {"a": 4.067, "c": 41.933}, "sites": [["Al", "3a", 0, 0, 0], ["Al", "6c", 0, 0, 0.4195], ["Te", "6c", 0, 0, 0.1183], ["Te", "6c", 0, 0, 0.2943]]}}, "values": {"formation_energy_eV_per_atom": -0.411, "energy_above_hull_meV_per_atom": 94, "cohesive_energy_eV_per_atom": 3.45, "band_gap_eV": 0.0, "states_at_fermi_level_per_eV_per_atom": 0.19, "unenhanced_sommerfeld_coefficient_mJ_per_K2_per_mol_of_atoms": 0.45, "density_g_per_cm3": 5.21, "volume_Å3_per_atom": 26.92, "magnetic_order": "none", "formation_energy_with_spin_orbit_eV_per_atom": -0.402, "band_gap_with_spin_orbit_eV": 0.0, "states_at_fermi_level_with_spin_orbit_per_eV_per_atom": 0.19, "dimensions_of_bonding": 2, "is_polar": false, "nearest_neighbours_Å": {"Al–Te": 2.68}, "neighbours": {"Al1": "6 Te at 2.84 Å [AlTe₆ octahedron]", "Al2": "6 Te (3 at 2.68 and 3 at 3.06 Å) [AlTe₆ octahedron, uneven bonds, angles 82 to 97°]", "Te1": "3 Al at 2.68 Å", "Te2": "6 Al (3 at 2.84 and 3 at 3.06 Å)"}, "lowest_mixture_of_other_formulas": [{"formula": "Al7Te10", "space_group": "R32", "share_of_atoms": 0.971, "formation_energy_eV_per_atom": -0.52, "structure_is_from": "the Materials Project"}, {"formula": "Al", "share_of_atoms": 0.029}], "energy_above_that_mixture_meV_per_atom": 94}, "notes_on_the_results": {"notes": ["Through its 6 Te, Al1 shares edges with 12 Al, and corners with 6 Al (Al–Te–Al 174°). Through its 6 Te, Al2 shares edges with 9 Al, and corners with 3 Al (Al–Te–Al 174°).", "The strongest bonds, judged by their lengths, form layers, and the shortest contact between those is Te–Te at 4.19 Å.", "No moments survive from a start with parallel spins."]}, "run_times": {"relaxation_and_ground_state": ["The learned potential PET-MAD, first guess at the structure, which DFT may not use (7 atoms): 17 s on 4 vCPUs (AMD EPYC).", "r²SCAN+rVV10 single point, 3 runs (7 atoms): from 6 s (196 k-points, light settings) to 9 s (196 k-points, spin-polarised, light settings) on 4 vCPUs (Intel Xeon), summing to 22 s.", "r²SCAN+rVV10 relaxation, 2 runs (7 atoms): 6 s (256 k-points, 6 steps) and 10 s (432 k-points, 5 steps) on 16 vCPUs.", "r²SCAN+rVV10 single point with band energies (7 atoms, 256 k-points, bands at 111 k-points): 3 s on 16 vCPUs (AMD EPYC).", "r²SCAN+rVV10 single point with density of states (7 atoms, 98 k-points, 784-point k-mesh for the density of states): 9 s on 4 vCPUs (Intel Xeon).", "r²SCAN+rVV10+SOC single point with density of states (7 atoms, 98 k-points, 784-point k-mesh for the density of states): 11 s on 16 vCPUs (AMD EPYC).", "Together these used 11 vCPU-minutes."]}}